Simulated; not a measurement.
{"formula": "AgBi2CuSe4", "space_group": "Pmn2_1", "property": "effective masses", "method": {"name": "r²SCAN+rVV10 without spin–orbit coupling or phonons, as the bare bands' conductivity masses, averaged over each edge's carriers at 300 K", "program": "The DFT code and BoltzTraP2 26.3.1", "known_error": "Without spin–orbit coupling, masses in compounds of Tl, Pb, Bi, Po or At can be far off, and in our tests on two lead chalcogenides were about four times the measured ones or more."}, "notes": ["A carrier's mass is the harmonic mean over directions.", "The distance to the next band is the least at one k-point, among the states within 0.1 eV of the edge.", "Spin–orbit coupling on its heavy atoms can change the masses markedly.", "Coordinates of k are in the reciprocal axes of the conventional cell.", "The remaining notes are on the crystal's structure and ground state.", "The ground state's band edges weren't searched for again with spin–orbit coupling, so its gap with that may be too wide. The ground state's two gaps alone don't show whether spin–orbit coupling has inverted the bands.", "r²SCAN+rVV10 puts Cu's and Ag's filled d levels too high, so such a compound's gap is typically 0.6 to 1.1 eV too narrow, and can close.", "With spin–orbit coupling a gap in r²SCAN+rVV10 is usually too narrow, unless the bands are inverted, so it needn't be nearer the real one than the gap without."], "values": {"electron_mass_mₑ": 0.69, "electron_masses_by_direction_mₑ": {"along a": 0.37, "along b": 0.87, "along c": 2.0}, "electron_density_of_states_mass_mₑ": 1.3, "effective_density_of_conduction_states_at_300_K_per_cm3": 3.6e+19, "conduction_bottom_at": "near k = (0, 0.5, 0.2)", "distance_to_the_next_conduction_band_eV": 0.19, "hole_mass_mₑ": 0.63, "hole_masses_by_direction_mₑ": {"along a": 0.45, "along b": 0.5, "along c": 2.0}, "hole_density_of_states_mass_mₑ": 1.1, "effective_density_of_valence_states_at_300_K_per_cm3": 3e+19, "valence_top_at": "near k = (0.3, 0.5, 0)", "distance_to_the_next_valence_band_eV": 0.11}, "structure": {"cell": {"a": 8.452, "b": 8.398, "c": 6.45}, "sites": [["Ag", "2a", 0, 0.1704, 0], ["Bi", "4b", 0.2418, 0.3193, 0.4655], ["Cu", "2a", 0, 0.8197, 0.4963], ["Se", "2a", 0, 0.0977, 0.3972], ["Se", "2a", 0, 0.8661, 0.8621], ["Se", "4b", 0.2363, 0.6867, 0.3844]], "relaxed_in": "r²SCAN+rVV10", "starting_structure": "a calculated one from the Alexandria database"}, "ground_state": {"method": "r²SCAN+rVV10", "program": "dft", "energy_above_hull_meV_per_atom": 136, "magnetic_order": "none"}, "run_times": {"this_property": ["r²SCAN+rVV10 single point with band energies, 6 runs (16 atoms, 54 k-points): from 24 s (bands at 30 k-points) to 2.5 min (bands at 320 k-points) on 16 vCPUs (Intel Xeon), summing to 11 min.", "r²SCAN+rVV10 single point with band energies (16 atoms, 54 k-points, bands at 2 k-points): 30 s on 4 vCPUs (Intel Xeon).", "BoltzTraP2, band interpolation and Boltzmann transport (16 atoms, 8 bands, 685 irreducible k-points): 12 s on 4 vCPUs (AMD EPYC).", "Together these used 3.1 vCPU-hours."]}}